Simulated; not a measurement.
{"formula": "Fe2HfGe", "space_group": "Fm-3m", "property": "band gap", "method": {"name": "HSE06, without phonons or spin–orbit coupling, but for the values that name the coupling", "program": "dft", "known_error": "We have no test on such magnets, and in our tests on 44 magnetic insulators of 3d metals HSE06 missed the measured gap by 0.7 eV on average."}, "notes": ["HSE06 can open a false gap in a magnetic chalcogenide, pnictide or intermetallic compound of V, Cr, Fe, Co or Ni that is really a metal, or make a real gap far too wide: in one of our tests three times the measured one.", "That is with the moments along c, and is only an estimate, since a magnet's band edges may be other states in the two methods.", "The remaining notes are on the crystal's structure and ground state.", "r²SCAN puts the magnetic metals Cr, Fe and Co too low in energy beside many of their compounds, so one that has been made can seem unstable, most of all where that element is among its competing phases.", "r²SCAN can choose the wrong magnetic order, or give one to a crystal that really has none."], "caution": "Some of these results are doubtful; see the notes after them.", "structure": {"cell": {"a": 5.938}, "sites": [["Fe", "8c", 0.25, 0.25, 0.25], ["Hf", "4a", 0, 0, 0], ["Ge", "4b", 0.5, 0.5, 0.5]], "relaxed_in": "r²SCAN", "starting_structure": "a calculated one from the Alexandria database"}, "values": {"band_gap_eV": 0.74, "gap_type": "indirect", "valence_top_at": "Γ", "conduction_bottom_at": "X", "least_direct_gap_eV": 1.65, "least_direct_gap_at": "X", "band_gap_with_spin_orbit_eV": 0.69, "sizes_of_the_largest_moments_within_atomic_spheres_μB": {"Fe": 1.14}}, "ground_state": {"method": "r²SCAN", "program": "dft", "energy_above_hull_meV_per_atom": 275, "band_gap_eV": 0.54, "band_gap_with_spin_orbit_eV": 0.5, "magnetic_order": "antiferromagnetic"}, "notes_on_the_results": {"notes": ["The moments change markedly in HSE06: one on Fe is 1.14 μB, against 0.29 μB in r²SCAN.", "The gap with spin–orbit coupling is HSE06's, less the 0.05 eV that the coupling takes from the gap in r²SCAN on this structure."]}, "run_times": {"this_property": ["HSE06 single point with band energies (4 atoms, 5×5×5 k-mesh, bands at 4 k-points, spin-polarised): 15 s on 16 vCPUs (AMD EPYC)."]}}